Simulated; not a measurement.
{"formula": "Pd4Pt3In", "space_group": "C2/m", "property": "relaxed structure and formation energy", "method": {"name": "r²SCAN", "program": "dft", "known_error": "On alloys and other crystals with few anions or none in our tests, it missed measured formation enthalpies by 0.05 eV per atom and volumes by 1.5% on average. Its competing phases and elements may have used any of our builds. Put on one zero, their energies agreed within 0.13 meV per atom in nine of ten, but about one magnetic run in fifty ended in another state."}, "notes": ["A learned potential took the relaxation's first steps, and DFT finished it. No distortion of lower symmetry was looked for, except any that an order of spins or orbitals brings, so the crystal may be unstable against one.", "The values with spin–orbit coupling rest on a further run, with no atom moved. All the others leave it out.", "The hull is built from a list of measured and predicted phases of these elements, in the same method. Most of those were relaxed by a learned potential and then loosely by DFT, which in a few left the potential's cell as it was.", "In our tests the cohesive energies of 22 transition metals missed by 0.4 eV per atom on average, and a compound carries its elements' errors in proportion.", "The states at the Fermi level are averaged over about 0.1 eV.", "A label such as Pd1 counts that element's sites, in the structure's order.", "The formation energy is relative to fcc Pd (ferromagnetic in r²SCAN, unlike the real metal; the moments lower that metal by about 10 meV per Pd atom), fcc Pt and tetragonal In.", "Our list of phases has no other structure of this formula, so none was compared."], "structure": {"cell": {"a": 8.751, "b": 3.994, "c": 8.023, "beta": 117.48}, "sites": [["Pd", "4i", 0.2489, 0, 0.8756], ["Pd", "4i", 0.2494, 0, 0.3718], ["Pt", "2a", 0, 0, 0], ["Pt", "4i", 0.4993, 0, 0.7543], ["In", "2c", 0, 0, 0.5]], "relaxed_in": "r²SCAN", "before_relaxation": {"source": "a calculated one from the Alexandria database", "space_group": "C2/m", "cell": {"a": 8.836, "b": 4.042, "c": 8.066, "beta": 117.47}, "sites": [["Pd", "4i", 0.2489, 0, 0.8759], ["Pd", "4i", 0.2498, 0, 0.372], ["Pt", "2a", 0, 0, 0], ["Pt", "4i", 0.4986, 0, 0.7546], ["In", "2c", 0, 0, 0.5]]}}, "values": {"formation_energy_eV_per_atom": -0.241, "energy_above_hull_meV_per_atom": 30, "cohesive_energy_eV_per_atom": 4.72, "band_gap_eV": 0.0, "states_at_fermi_level_per_eV_per_atom": 1.1, "unenhanced_sommerfeld_coefficient_mJ_per_K2_per_mol_of_atoms": 2.59, "density_g_per_cm3": 15.03, "volume_Å3_per_atom": 15.55, "magnetic_order": "none", "formation_energy_with_spin_orbit_eV_per_atom": -0.239, "band_gap_with_spin_orbit_eV": 0.0, "states_at_fermi_level_with_spin_orbit_per_eV_per_atom": 1.1, "dimensions_of_bonding": 3, "is_polar": false, "nearest_neighbours_Å": {"Pd–Pt": 2.76, "Pd–In": 2.79}, "neighbours": {"Pd1": "7 Pt (1 at 2.76, 4 at 2.78 and 2 at 2.79 Å), 1 In at 2.79 Å and 4 Pd at 2.82 Å [cuboctahedron]", "Pd2": "5 Pt at 2.77 to 2.83 Å, 3 In (2 at 2.79 and 1 at 2.81 Å) and 4 Pd (2 at 2.82 and 2 at 2.86 Å) [cuboctahedron]", "Pt1": "8 Pd (2 at 2.77, 2 at 2.78 and 4 at 2.79 Å) and 4 Pt at 2.80 Å [cuboctahedron]", "Pt2": "8 Pd at 2.76 to 2.83 Å, 2 Pt at 2.80 Å and 2 In at 2.86 Å [cuboctahedron]", "In": "8 Pd (6 at 2.79 and 2 at 2.81 Å) and 4 Pt at 2.86 Å [cuboctahedron]"}, "shortest_distances_of_other_pairs_Å": {"In–In": 3.99}, "lowest_mixture_of_other_formulas": [{"formula": "Pd4Pt2In", "space_group": "C2/m", "share_of_atoms": 0.583, "formation_energy_eV_per_atom": -0.305, "structure_is_from": "Alexandria"}, {"formula": "Pd2Pt3In", "space_group": "Fddd", "share_of_atoms": 0.25, "formation_energy_eV_per_atom": -0.342, "structure_is_by_analogy": true}, {"formula": "PdPt", "space_group": "R-3m", "share_of_atoms": 0.167, "formation_energy_eV_per_atom": -0.04, "structure_is_from": "the Materials Project"}], "energy_above_that_mixture_meV_per_atom": 30}, "notes_on_the_results": {"notes": ["The relaxed crystal is itself among the listed phases, one from Alexandria.", "No lower state came from starting with parallel or opposed spins."]}, "run_times": {"relaxation_and_ground_state": ["The learned potential PET-MAD, first guess at the structure, which DFT may not use (8 atoms): 12 s on 4 vCPUs (AMD EPYC).", "r²SCAN single point, 17 runs (8 atoms): from 12 s (81 k-points, spin-polarised) to 44 s (288 k-points, spin-polarised, light settings) on 4 vCPUs (AMD EPYC), summing to 6.9 min.", "r²SCAN single point, 5 runs: from 12 s (8 atoms, 810 k-points) to 27 s (16 atoms, 144 k-points, spin-polarised, light settings) on 16 vCPUs (AMD EPYC), summing to 95 s.", "r²SCAN relaxation (8 atoms, 375 k-points, 5 steps): 12 s on 16 vCPUs (AMD EPYC).", "r²SCAN single point with band energies (8 atoms, 400 k-points, bands at 514 k-points): 16 s on 16 vCPUs (AMD EPYC).", "r²SCAN single point with density of states (8 atoms, 192 k-points, 1,536-point k-mesh for the density of states): 15 s on 16 vCPUs (AMD EPYC).", "r²SCAN+SOC single point with density of states (8 atoms, 192 k-points, 1,536-point k-mesh for the density of states): 39 s on 16 vCPUs (AMD EPYC).", "Together these used 76 vCPU-minutes."]}}